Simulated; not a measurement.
{"formula": "LaAg2F11", "space_group": "Ibam", "property": "relaxed structure and formation energy", "method": {"name": "r²SCAN", "program": "dft", "known_error": "On oxides and halides in our tests, it missed measured formation enthalpies by 0.07 eV per atom and volumes by 1% on average. Its competing phases and elements may have used any of our builds. Put on one zero, their energies agreed within 0.13 meV per atom in nine of ten, but about one magnetic run in fifty ended in another state."}, "notes": ["The hull is built from a list of measured and predicted phases of these elements, in the same method. Most of those were relaxed by a learned potential and then loosely by DFT, which in a few left the potential's cell as it was.", "In our tests the cohesive energies of 22 transition metals missed by 0.4 eV per atom on average, and a compound carries its elements' errors in proportion.", "A label such as F1 counts that element's sites, in the structure's order.", "The formation energy is relative to fcc Ag, double hcp La and F₂ molecules.", "Our list of phases has no other structure of this formula, so none was compared.", "DFT overbinds the F₃⁻ ion. In our test of the free ion, F⁻ and F₂ bind by 1.03 eV in CCSD(T), but by 1.76 in r²SCAN and 1.24 in HSE06. So a crystal that holds it can seem more stable than it is, by about that difference for each ion. In our tests on three salts of Br₃⁻ and I₃⁻, which are measured from the solid halogens, r²SCAN and HSE06 differed by under 0.1 eV, against 0.6 to 0.7 for those of F₃⁻.", "In our tests on oxides and fluorides of Cu or Ag that is beyond divalent, the gap in r²SCAN was typically 45 to 65% narrower than HSE06's, which may itself be too wide."], "caution": "Some of these results are doubtful; see the notes after them.", "structure": {"cell": {"a": 8.658, "b": 9.954, "c": 10.583}, "sites": [["Ag", "8j", 0.1933, 0.2959, 0], ["La", "4a", 0, 0, 0.25], ["F", "4d", 0.5, 0, 0], ["F", "8j", 0.0991, 0.6497, 0], ["F", "16k", 0.1036, 0.1822, 0.1291], ["F", "16k", 0.2131, 0.0911, 0.3729]], "relaxed_in": "r²SCAN", "before_relaxation": {"source": "a calculated one from the Alexandria database", "space_group": "Ibam", "cell": {"a": 8.734, "b": 10.318, "c": 10.777}, "sites": [["Ag", "8j", 0.2082, 0.282, 0], ["La", "4a", 0, 0, 0.25], ["F", "4d", 0.5, 0, 0], ["F", "8j", 0.0651, 0.6577, 0], ["F", "16k", 0.1222, 0.1658, 0.13], ["F", "16k", 0.2033, 0.1015, 0.3726]]}}, "values": {"formation_energy_eV_per_atom": -1.874, "energy_above_hull_meV_per_atom": 85, "cohesive_energy_eV_per_atom": 3.26, "band_gap_eV": 0.59, "gap_is_direct": false, "least_direct_gap_eV": 0.61, "density_g_per_cm3": 4.1, "volume_Å3_per_atom": 16.29, "magnetic_order": "none", "dimensions_of_bonding": 3, "is_polar": false, "nearest_neighbours_Å": {"F–F": 1.72, "Ag–F": 1.93, "La–F": 2.39}, "neighbours": {"Ag": "7 F (4 at 1.93 to 1.94 and 3 at 2.31 to 2.63 Å)", "La": "8 F (4 at 2.39 and 4 at 2.43 Å) [LaF₈ square antiprism]", "F1": "2 F at 1.72 Å (180° apart) and 2 Ag at 2.63 Å", "F2": "1 F at 1.72 Å and 2 Ag at 2.31 and 2.59 Å", "F3": "1 Ag at 1.94 Å and 1 La at 2.39 Å", "F4": "1 Ag at 1.93 Å and 1 La at 2.43 Å"}, "lowest_mixture_of_other_formulas": [{"formula": "AgF3", "space_group": "R-3c", "share_of_atoms": 0.571, "formation_energy_eV_per_atom": -1.162, "structure_is_from": "our own calculations"}, {"formula": "LaF3", "space_group": "P-3c1", "share_of_atoms": 0.286, "formation_energy_eV_per_atom": -4.508, "structure_is_from": "the Materials Project"}, {"formula": "F2", "space_group": "C2/c", "share_of_atoms": 0.143, "formation_energy_eV_per_atom": -0.048, "structure_is_from": "the Materials Project"}], "energy_above_that_mixture_meV_per_atom": 85}, "notes_on_the_results": {"notes": ["DFT reaches this structure both by itself and after a learned potential has taken the relaxation's first steps. No distortion of lower symmetry was looked for, except any that an order of spins or orbitals brings, so the crystal may be unstable against one.", "With a gap as narrow as this crystal's, r²SCAN can put the wrong valley lowest, as it does in Ge.", "Through its 7 F, Ag shares corners with 3 Ag and 4 La. Through its 8 F, La shares corners with 8 Ag.", "No lower state came from starting with parallel or opposed spins.", "The band gap is indirect, from Γ to the zone-boundary point k = (0, 0, 1). The least direct gap lies at Γ. Here k is in the reciprocal axes of the conventional cell."]}, "run_times": {"relaxation_and_ground_state": ["The learned potential PET-MAD, first guess at the structure, which DFT may not use (28 atoms): 10 s on 4 vCPUs (Intel Xeon).", "r²SCAN single point, 4 runs (28 atoms, 3×3×3 k-mesh): from 22 s (light settings) to 73 s (spin-polarised, light settings) on 4 vCPUs (Intel Xeon), summing to 3.5 min.", "r²SCAN single point, 2 runs (28 atoms, 128 k-points): 19 to 26 s each on 16 vCPUs (Intel Xeon).", "r²SCAN relaxation, 4 runs (28 atoms): from 9 s (96 k-points, 2 steps) to 47 s (96 k-points, 10 steps) on 16 vCPUs (Intel Xeon), summing to 86 s.", "r²SCAN single point with band energies, 2 runs (28 atoms, 4×4×4 k-mesh): 16 s (bands at 14 k-points) and 20 s (bands at 51 k-points) on 16 vCPUs (Intel Xeon).", "Together these used 59 vCPU-minutes."]}}